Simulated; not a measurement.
{"formula": "Ti4IrN2", "space_group": "Cmcm", "property": "orbital make-up of the electronic states", "method": {"name": "r²SCAN, with Löwdin's projections of the states", "program": "our DFT code", "known_error": "In our tests on 61 crystals, our DFT code and VASP agreed within 0.05 eV on a centre and 1 point on a share nine times in ten, but another choice of orbitals often changes a share by 10 to 60% of itself, and typically moves a centre by 0.1 eV, or by 0.3 for an early metal's d and 0.7 for a metal's p."}, "notes": ["Our DFT code projects the states on free atoms' orbitals, made orthogonal by Löwdin's method, and our own script averages over energy, so counts and shares are approximate.", "A shell's centre is the mean energy of the middle 80% of its filled states, over all its element's atoms, and its marks are the means around their 10% and 90% points. Its count includes its share of the bonds, so a formally empty shell has one too.", "What a shell has below the lowest energy that is counted, as in the 2s bands of N, O and F, is left out, so its count can be short.", "Energies are from the Fermi level, and states are counted down to −12 eV. A shell may have gaps between its marks, so its centre is a mean and needn't be a level. Weight in a distant band can pull a mark far out, and the centre too.", "Densities of states are of both spins, and are converged to about 5%, except beside narrow peaks and in dips. Those at the Fermi level are averaged over about 0.1 eV, so beside a steep edge they take in its tail.", "The rest of the states lies in shells that aren't named, such as most elements' outer s, or in no orbital, as between the atoms. Most metals' empty p shells aren't projected on, so their neighbours' counts and shares take in part of that weight.", "These states are calculated without spin–orbit coupling, which would split Ir 5d."], "values": {"filled_shells": {"Ti 3d": {"electrons_per_atom": 2.7, "centre_eV": -2.7, "lower_mark_eV": -5.7, "upper_mark_eV": -0.5}, "Ir 5d": {"electrons_per_atom": 7.9, "centre_eV": -3.57, "lower_mark_eV": -4.9, "upper_mark_eV": -2.3}, "N 2p": {"electrons_per_atom": 4.2, "centre_eV": -5.2, "lower_mark_eV": -6.5, "upper_mark_eV": -3.6}}, "states_at_the_fermi_level_per_eV_per_atom": 0.39, "mean_states_per_eV_per_atom_in_ranges_from_the_fermi_level": {"−1.5 to 0 eV": 0.61, "−0.3 to 0 eV": 0.44, "0 to 0.3 eV": 0.41, "0 to 1.5 eV": 0.65}, "shares_at_the_fermi_level_percent": {"Ti 3d": 79, "Ir 5d": 11, "N 2p": 4, "the rest": 6}, "states_at_the_fermi_level_per_eV_per_atom_of_its_element": {"Ti 3d": 0.53, "Ir 5d": 0.3, "N 2p": 0.051}}, "structure": {"cell": {"a": 3.019, "b": 10.429, "c": 10.988}, "sites": [["Ti", "4a", 0, 0, 0], ["Ti", "4c", 0, 0.4151, 0.25], ["Ti", "8f", 0, 0.2638, 0.6048], ["Ir", "4c", 0, 0.1065, 0.25], ["N", "8f", 0, 0.3662, 0.0585]], "relaxed_in": "r²SCAN", "starting_structure": "a calculated one from the Alexandria database"}, "ground_state": {"method": "r²SCAN", "program": "our DFT code", "energy_above_hull_meV_per_atom": 43, "magnetic_order": "none"}, "notes_on_the_results": {"notes": ["Within 1.5 eV of the Fermi level the density of states, per eV and atom and averaged over about 0.1 eV, is highest (1.10) at the upper end of that range. Within 1.5 eV of the Fermi level it is lowest (0.35) at −0.55 eV."]}, "run_times": {"this_property": ["Our DFT code, r²SCAN single point with density of states (14 atoms, 576 k-points, 3,174-point k-mesh for the density of states): 74 s on 16 vCPUs (AMD EPYC)."]}}